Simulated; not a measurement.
{"formula": "NaYUS4", "space_group": "Imma", "property": "orbital make-up of the electronic states", "method": {"name": "r²SCAN+rVV10, with Löwdin's projections of the states", "program": "our DFT code", "known_error": "In our tests on 61 crystals, our DFT code and VASP agreed within 0.05 eV on a centre and 1 point on a share nine times in ten, but another choice of orbitals often changes a share by 10 to 60% of itself, and typically moves a centre by 0.1 eV, or by 0.3 for an early metal's d and 0.7 for a metal's p."}, "notes": ["Our DFT code projects the states on free atoms' orbitals, made orthogonal by Löwdin's method, and our own script averages over energy, so counts and shares are approximate.", "The remaining notes are on the crystal's structure and ground state.", "A partly filled 5f shell has several states in r²SCAN, and a calculation can end in one that is up to 0.1 eV per atom above the lowest, with another gap and another ranking of the magnetic orders.", "The ground state's moments on uranium are the spins alone, without the orbital moments that spin–orbit coupling brings. The real moments on uranium, and their order, may be quite different, or they may vanish.", "r²SCAN puts the filled 5f levels of uranium too high and the empty ones too low, so the real gap may be much wider than r²SCAN's.", "With spin–orbit coupling a gap in r²SCAN+rVV10 is usually too narrow, so it needn't be nearer the real one than the gap without.", "r²SCAN+rVV10 can choose the wrong magnetic order, or give one to a crystal that really has none."], "values": {"filled_shells": null, "shares_of_the_band_edges_percent": null}, "structure": {"cell": {"a": 8.02, "b": 8.294, "c": 11.332}, "sites": [["Na", "4e", 0, 0.25, 0.6333], ["Y", "4c", 0.25, 0.25, 0.25], ["U", "4a", 0, 0, 0], ["S", "8h", 0, 0.0261, 0.2371], ["S", "8i", 0.223, 0.25, 0.0083]], "relaxed_in": "r²SCAN+rVV10", "starting_structure": "a calculated one from the Alexandria database"}, "ground_state": {"method": "r²SCAN+rVV10", "program": "our DFT code", "energy_above_hull_meV_per_atom": 64, "magnetic_order": "antiferromagnetic"}, "notes_on_the_results": {"notes": ["A run for this analysis departs from the ground state's: the gap between the same k-points is 0.28 eV in place of 0.63. So one of the two isn't converged, or they are in different states. For that reason its figures, which follow, don't count as the crystal's values. Filled states per atom, of the shells that this analysis covers, with their centre, and in brackets their mean energies around the 10% and the 90% mark: Y 4d, 1.7 electrons at −4.36 eV (−12.59 to −2.59); U 6d, 2.3 electrons at −5.23 eV (−12.99 to −2.89); U 5f, 2.8 electrons at −1.32 eV (−2.96 to −0.33); S 3p, 4.7 electrons at −3.17 eV (−4.30 to −2.25). Energies are from the valence-band top, and states are counted down to −12 eV, or −17 for Y 4d, U 6d and S 3p. A shell may have gaps between its marks, and a little weight in a distant band can pull either one far out. The d shells of Y and U are wide enough to take in part of their neighbours' states, so their counts can be too high. In reality the 5f states of U are much changed by spin–orbit coupling and by correlation, which are left out, so their figures are only a rough guide.", "A run for this analysis departs from the ground state's: the gap between the same k-points is 0.28 eV in place of 0.63. So one of the two isn't converged, or they are in different states. For that reason its figures, which follow, don't count as the crystal's values. States within 0.3 eV of the valence-band top: 73% U 5f, 16% S 3p, 6% Y 4d, 3% U 6d and 3% in other orbitals. The highest filled state itself is 72% U 5f, 20% S 3p and 5% Y 4d. The d shell of Y is wide enough to take in part of its neighbours' states, so its share can be too high. States within 0.3 eV of the conduction-band bottom: 77% U 5f, 10% S 3p, 8% Y 4d and 3% U 6d. The lowest empty state itself is 79% U 5f, 10% Y 4d, 8% S 3p and 3% in other orbitals. The analysis covers only Y 4d, U 6d, U 5f and S 3p, so any other shell, such as the s of Na, Y and U, counts among the other orbitals, however large its part. In reality the 5f states of U are much changed by spin–orbit coupling and by correlation, which are left out, so their figures are only a rough guide."]}, "run_times": {"this_property": ["Our DFT code, r²SCAN+rVV10 single point with density of states, 2 runs (28 atoms, 320-point k-mesh for the density of states, spin-polarised): 5.1 min (48 k-points) and 6.1 min (144 k-points) on 16 vCPUs (Intel Xeon)."]}}